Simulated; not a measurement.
{"formula": "Y2MgRh5Ge2", "space_group": "P4/mbm", "property": "relaxed structure and formation energy", "method": {"name": "r²SCAN", "program": "dft", "known_error": "On alloys and other crystals with few anions or none in our tests, it missed measured formation enthalpies by 0.05 eV per atom and volumes by 1.5% on average. Its competing phases and elements may have used any of our builds. Put on one zero, their energies agreed within 0.13 meV per atom in nine of ten, but about one magnetic run in fifty ended in another state."}, "notes": ["A learned potential took the relaxation's first steps, and DFT finished it. No distortion of lower symmetry was looked for, except any that an order of spins or orbitals brings, so the crystal may be unstable against one.", "The hull is built from a list of measured and predicted phases of these elements, in the same method. Most of those were relaxed by a learned potential and then loosely by DFT, which in a few left the potential's cell as it was.", "In our tests the cohesive energies of 22 transition metals missed by 0.4 eV per atom on average, and a compound carries its elements' errors in proportion.", "The states at the Fermi level are averaged over about 0.1 eV.", "A label such as Rh1 counts that element's sites, in the structure's order.", "The formation energy is relative to hcp Y (ferromagnetic in r²SCAN, unlike the real metal; the moments lower that metal by about 40 meV per Y atom), hcp Mg, fcc Rh and diamond Ge.", "Our list of phases has no other structure of this formula, so none was compared."], "values": {"formation_energy_eV_per_atom": -0.81, "energy_above_hull_meV_per_atom": 36, "cohesive_energy_eV_per_atom": 5.3, "band_gap_eV": 0.0, "states_at_fermi_level_per_eV_per_atom": 0.27, "unenhanced_sommerfeld_coefficient_mJ_per_K2_per_mol_of_atoms": 0.64, "density_g_per_cm3": 8.41, "volume_Å3_per_atom": 17.01, "magnetic_order": "none", "dimensions_of_bonding": 3, "is_polar": false, "nearest_neighbours_Å": {"Rh–Ge": 2.44, "Y–Ge": 2.8, "Mg–Rh": 2.81}, "neighbours": {"Y": "3 Ge (1 at 2.80 and 2 at 2.98 Å), 10 Rh (2 at 2.99, 4 at 3.11 and 4 at 3.16 Å) and 2 Y at 3.51 Å", "Mg": "8 Rh at 2.81 Å [cube]", "Rh1": "4 Ge at 2.47 Å, 4 Rh at 2.91 Å and 4 Y at 2.99 Å", "Rh2": "2 Ge at 2.44 Å (92° apart), 2 Mg at 2.81 Å, 4 Rh (1 at 2.91, 1 at 3.05 and 2 at 3.10 Å) and 4 Y (2 at 3.11 and 2 at 3.16 Å)", "Ge": "6 Rh (4 at 2.44 and 2 at 2.47 Å) and 3 Y (1 at 2.80 and 2 at 2.98 Å)"}, "shortest_distances_of_other_pairs_Å": {"Ge–Ge": 3.48, "Mg–Mg": 3.51, "Y–Mg": 3.64, "Mg–Ge": 3.89}, "lowest_mixture_of_other_formulas": [{"formula": "YRh2Ge", "space_group": "P6_3/mmc", "share_of_atoms": 0.4, "formation_energy_eV_per_atom": -0.926, "structure_is_from": "the Materials Project"}, {"formula": "Mg2Rh3Ge", "space_group": "P-3m1", "share_of_atoms": 0.3, "formation_energy_eV_per_atom": -0.659, "structure_is_from": "OQMD"}, {"formula": "Y2Rh3Ge", "space_group": "R-3m", "share_of_atoms": 0.3, "formation_energy_eV_per_atom": -0.926, "structure_is_from": "the Materials Project"}], "energy_above_that_mixture_meV_per_atom": 36}, "structure": {"cell": {"a": 9.84, "c": 3.514}, "sites": [["Y", "4g", 0.1737, 0.6737, 0], ["Mg", "2a", 0, 0, 0], ["Rh", "2c", 0, 0.5, 0.5], ["Rh", "8j", 0.0681, 0.2123, 0.5], ["Ge", "4g", 0.3748, 0.8748, 0]], "relaxed_in": "r²SCAN", "before_relaxation": {"source": "a calculated one from the Alexandria database", "space_group": "P4/mbm", "cell": {"a": 9.881, "c": 3.558}, "sites": [["Y", "4g", 0.1734, 0.6734, 0], ["Mg", "2a", 0, 0, 0], ["Rh", "2c", 0, 0.5, 0.5], ["Rh", "8j", 0.0674, 0.2107, 0.5], ["Ge", "4g", 0.3743, 0.8743, 0]]}}, "notes_on_the_results": {"notes": ["No lower state came from starting with parallel spins.", "Its electrons could fill whole bands, but these overlap the next by at least 1.87 eV."]}, "run_times": {"relaxation_and_ground_state": ["The learned potential PET-MAD, first guess at the structure, which DFT may not use (20 atoms): 12 s on 4 vCPUs (AMD EPYC).", "r²SCAN single point, 4 runs (20 atoms): from 16 s (90 k-points, light settings) to 49 s (90 k-points, spin-polarised, light settings) on 4 vCPUs (Intel Xeon), summing to 2.3 min.", "r²SCAN single point (20 atoms, 252 k-points): 31 s on 16 vCPUs (Intel Xeon).", "r²SCAN relaxation (20 atoms, 108 k-points, 5 steps): 11 s on 16 vCPUs (Intel Xeon).", "r²SCAN single point with band energies (20 atoms, 126 k-points, bands at 96 k-points): 20 s on 16 vCPUs (Intel Xeon).", "Together these used 27 vCPU-minutes."]}}